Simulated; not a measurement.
{"formula": "Ag2ZnSiO4", "space_group": "Pc", "property": "Seebeck coefficient against doping and temperature", "of": {"carriers": "electrons"}, "method": {"name": "Boltzmann equation at a constant relaxation time, on r²SCAN's bands with spin–orbit coupling", "program": "The DFT code and BoltzTraP2 26.3.1", "known_error": "In our tests on 18 doped crystals with gaps under 1 eV in r²SCAN, it missed 76 measured coefficients by 24 μV/K in the median, and nine in ten by under 100."}, "notes": ["BoltzTraP2 interpolated the bands from 246 k-points that symmetry leaves distinct, and misses further points near the edges by about 1 meV.", "Each mass is that of one parabolic band with as many electrons and the same conductivity or Seebeck coefficient. Those are of the electrons alone, and count the undoped crystal's own among them.", "The values without an axis are for grains of all orientations side by side. In so low a symmetry the axes are the conductivity's principal ones, which are found anew at each doping and temperature.", "While one sign of carrier conducts, the coefficient depends on how the relaxation time changes with energy, and not on its length. The second set of values has scattering in proportion to the density of states, which in doped crystals missed measurements by more, nearly always falling short, and sometimes had the wrong sign.", "The highest power factor is sought among the dopings of 10¹⁷ to 10²¹ per cm³ that give the coefficient the carriers' own sign, and leave the Fermi level within 0.5 eV of the gap.", "Doping only moves the Fermi level in the static crystal's bands, which is crude at 10²¹ per cm³. Phonon drag and polarons are left out, and whether the crystal can be so doped or so heated isn't calculated.", "The remaining notes are on the crystal's structure and ground state.", "r²SCAN puts Cu's and Ag's filled d levels too high, so such a compound's gap is typically 0.8 to 1.5 eV too narrow, and can close."], "caution": "Some of these results are doubtful; see the notes after them.", "structure": {"cell": {"a": 5.468, "b": 5.454, "c": 8.779, "beta": 127.53}, "sites": [["Ag", "2a", 0, 0.1992, 0], ["Ag", "2a", 0.2194, 0.2986, 0.7348], ["Zn", "2a", 0.4805, 0.1912, 0.4919], ["Si", "2a", 0.7337, 0.3117, 0.2436], ["O", "2a", 0.0643, 0.2892, 0.2812], ["O", "2a", 0.4735, 0.154, 0.0509], ["O", "2a", 0.6248, 0.4012, 0.7109], ["O", "2a", 0.7683, 0.2069, 0.4305]], "relaxed_in": "r²SCAN", "starting_structure": "a measured one from the Crystallography Open Database"}, "values": {"net_doping_per_cm3": [1e+18, 1e+19, 1e+20, 1e+21], "seebeck_coefficient_microvolt_per_K": {"300 K": [-359, -173, -50, null], "600 K": [-450, -256, -96, null], "900 K": [-474, -308, -134, null]}, "seebeck_coefficient_with_scattering_by_density_of_states_microvolt_per_K": {"300 K": [-308, -132, -29, null], "600 K": [-399, -208, -61, null], "900 K": [-432, -257, -91, null]}, "seebeck_coefficient_by_axis_microvolt_per_K": {"best conducting": {"300 K": [-358, -173, -50, null], "600 K": [-449, -255, -95, null], "900 K": [-469, -307, -133, null]}, "second": {"300 K": [-359, -174, -51, null], "600 K": [-450, -257, -96, null], "900 K": [-476, -309, -134, null]}, "third": {"300 K": [-359, -174, -51, null], "600 K": [-450, -257, -97, null], "900 K": [-480, -309, -135, null]}}, "conductivity_over_relaxation_time_1e18_per_ohm_m_s": {"300 K": [0.079, 0.78, 7.2, null], "600 K": [0.076, 0.75, 7.0, null], "900 K": [0.092, 0.73, 6.9, null]}, "conductivity_over_relaxation_time_by_axis_1e18_per_ohm_m_s": {"best conducting": {"300 K": [0.092, 0.91, 8.2, null], "600 K": [0.088, 0.87, 8.1, null], "900 K": [0.11, 0.84, 7.9, null]}, "second": {"300 K": [0.078, 0.77, 7.1, null], "600 K": [0.075, 0.75, 7.0, null], "900 K": [0.092, 0.72, 6.9, null]}, "third": {"300 K": [0.067, 0.66, 6.1, null], "600 K": [0.064, 0.64, 6.0, null], "900 K": [0.078, 0.62, 5.9, null]}}, "undoped_seebeck_coefficient_microvolt_per_K": {"600 K": -736, "900 K": -503}, "undoped_seebeck_coefficient_with_scattering_by_density_of_states_microvolt_per_K": {"600 K": -774, "900 K": -499}, "undoped_seebeck_coefficient_by_axis_microvolt_per_K": {"best conducting": {"600 K": -690, "900 K": -480}, "second": {"600 K": -758, "900 K": -512}, "third": {"600 K": -776, "900 K": -526}}, "undoped_conductivity_over_relaxation_time_1e18_per_ohm_m_s": {"600 K": 0.001, "900 K": 0.043}, "undoped_conductivity_over_relaxation_time_by_axis_1e18_per_ohm_m_s": {"best conducting": {"600 K": 0.0012, "900 K": 0.051}, "second": {"600 K": 0.00098, "900 K": 0.043}, "third": {"600 K": 0.00083, "900 K": 0.036}}, "undoped_carriers_of_each_sign_per_cm3": {"600 K": 1.3e+16, "900 K": 5.7e+17}, "fermi_level_above_the_conduction_band_bottom_eV": {"300 K": [-0.04, 0.03, 0.21, null], "600 K": [-0.14, -0.01, 0.2, null], "900 K": [-0.24, -0.07, 0.18, null]}, "conductivity_mass_in_electron_masses": {"300 K": [0.36, 0.36, 0.39, null], "600 K": [0.37, 0.38, 0.4, null], "900 K": [0.39, 0.39, 0.41, null]}, "seebeck_mass_in_electron_masses": {"300 K": [0.35, 0.35, 0.37, null], "600 K": [0.36, 0.36, 0.37, null], "900 K": [0.36, 0.36, 0.37, null]}, "highest_power_factor_over_relaxation_time_1e10_W_per_m_K2_s": {"300 K": 2.4, "600 K": 6.8, "900 K": 12}, "doping_at_that_power_factor_per_cm3": {"300 K": 2e+19, "600 K": 5e+19, "900 K": 1e+20}, "seebeck_coefficient_at_that_power_factor_microvolt_per_K": {"300 K": -134, "600 K": -134, "900 K": -134}, "gap_of_these_bands_eV": 0.98}, "ground_state": {"method": "r²SCAN", "program": "dft", "energy_above_hull_meV_per_atom": 15, "magnetic_order": "none"}, "notes_on_the_results": {"notes": ["The undoped crystal's own electrons and holes change the coefficient by 10 μV/K or more up to 10¹⁸ per cm³ at 900 K, and the second set's often at heavier doping and lower temperature too. Those values hang on the gap, and on giving electrons and holes the same relaxation time. r²SCAN usually makes a gap too narrow. HSE06 gives these bands a gap of 2.18 eV.", "The bands have a gap of 0.98 eV, against a gap of 1.05 eV without spin–orbit coupling.", "Within 0.3 eV of their bottom, the conduction bands have minima at Γ (one valley).", "The undoped values hang on the gap, and the coefficient above all on the assumption that electrons and holes have the same relaxation time. At 600 K they hold only for a perfect crystal, since a real one's defects can outnumber so few carriers. At 600 K the coefficient can be tens of μV/K off, since the sums count no state over 18 kT from the Fermi level. At 300 K the gap is too wide for the sums to give them.", "A null Seebeck coefficient at one doping is where the Fermi level would lie over 0.5 eV beyond the gap, which wasn't calculated."]}, "run_times": {"this_property": ["r²SCAN+SOC single point with band energies, 3 runs (16 atoms, 54 k-points): from 83 s (bands at 63 k-points) to 2.1 min (bands at 177 k-points) on 16 vCPUs, summing to 5.5 min.", "BoltzTraP2, band interpolation and Boltzmann transport (16 atoms, 24 bands, 246 irreducible k-points): 12 s on 4 vCPUs (AMD EPYC).", "BoltzTraP2, band interpolation and search for valleys (16 atoms, 24 bands, 246 irreducible k-points): 4 s on 4 vCPUs (AMD EPYC).", "Together these used 88 vCPU-minutes."]}}